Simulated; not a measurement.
{"series": "Ions by the loss of NEt2 from Si(NEt2)X3, in the gas", "what_changes": "the ligand X", "about": "These values are gathered from the members' own records, and the series may have further members that aren't given here. A pair of members is compared in the methods that have both. The methods disagree on it if two put it in opposite orders, each by more than any stated margin, and it's otherwise too close to tell if one is within that margin. Signs are counted likewise. A percentage is null where the mean size is within the margin. Agreement between methods doesn't show that they're right.", "quantities": [{"quantity": "the threshold at 0 K of dissociative attachment, with the electron on what is lost, in eV", "methods_and_checks": ["A threshold is the least energy that an electron has to bring for the parts at rest, with no barrier or resonance calculated, and a negative one means that the step gives out energy. Single points in PySCF, in a triple-zeta basis with diffuse functions (quadruple zeta for CCSD(T)), on ωB97X-D3(BJ) structures, with a shared spin–orbit shift and, unless the value is vertical, zero-point energy. A member may never have been made. Each ion has the lowest form that any start reached. Other isomers weren't searched for, and may lie lower. Thresholds of attachment aren't checked against measurements."], "members": [{"member": "e⁻ + SiH3(NEt2) → SiH3 + NEt2⁻ (X = H)", "ωB97M-V": 3.12, "PBE0-D3(BJ)": 2.96, "r²SCAN-D4": 2.78, "B2GP-PLYP-D3(BJ)": 3.08, "CCSD(T)": 3.05}, {"member": "e⁻ + SiMe3(NEt2) → SiMe3 + NEt2⁻ (X = Me)", "ωB97M-V": 3.45, "PBE0-D3(BJ)": 3.22, "r²SCAN-D4": 3.05, "B2GP-PLYP-D3(BJ)": 3.35, "CCSD(T)": 3.37}, {"member": "e⁻ + SiF3(NEt2) → SiF3 + NEt2⁻ (X = F)", "ωB97M-V": 3.9, "PBE0-D3(BJ)": 3.71, "r²SCAN-D4": 3.55, "B2GP-PLYP-D3(BJ)": 3.83, "CCSD(T)": 3.85}, {"member": "e⁻ + SiCl3(NEt2) → SiCl3 + NEt2⁻ (X = Cl)", "ωB97M-V": 3.56, "PBE0-D3(BJ)": 3.36, "r²SCAN-D4": 3.16, "B2GP-PLYP-D3(BJ)": 3.51, "CCSD(T)": 3.53}, {"member": "e⁻ + Si(NEt2)(OMe)3 → Si(OMe)3 + NEt2⁻ (X = OMe, methoxo)", "ωB97M-V": 3.77, "PBE0-D3(BJ)": 3.54, "r²SCAN-D4": 3.36, "B2GP-PLYP-D3(BJ)": 3.67}], "agreement": {"margin": 0.05, "all methods": {"on_each_member's_sign": {"agree": 5, "disagree": 0}, "on_each_pair's_order": {"agree": 10, "disagree": 0}}, "PBE0-D3(BJ) against ωB97M-V": {"on_each_member's_sign": {"agree": 5, "disagree": 0}, "on_each_pair's_order": {"agree": 10, "disagree": 0}, "mean_difference": -0.202, "mean_absolute_difference_as_percent_of_the_mean_size": 5.7, "mean_absolute_difference_in_changes_between_members_as_percent_of_their_mean_size": 9.6}, "r²SCAN-D4 against ωB97M-V": {"on_each_member's_sign": {"agree": 5, "disagree": 0}, "on_each_pair's_order": {"agree": 10, "disagree": 0}, "mean_difference": -0.38, "mean_absolute_difference_as_percent_of_the_mean_size": 10.7, "mean_absolute_difference_in_changes_between_members_as_percent_of_their_mean_size": 10.1}, "B2GP-PLYP-D3(BJ) against ωB97M-V": {"on_each_member's_sign": {"agree": 5, "disagree": 0}, "on_each_pair's_order": {"agree": 10, "disagree": 0}, "mean_difference": -0.072, "mean_absolute_difference_as_percent_of_the_mean_size": 2.0, "mean_absolute_difference_in_changes_between_members_as_percent_of_their_mean_size": 9.0}, "CCSD(T) against ωB97M-V": {"on_each_member's_sign": {"agree": 4, "disagree": 0}, "on_each_pair's_order": {"agree": 6, "disagree": 0}, "mean_difference": -0.0575, "mean_absolute_difference_as_percent_of_the_mean_size": 1.6, "mean_absolute_difference_in_changes_between_members_as_percent_of_their_mean_size": 6.9}}}, {"quantity": "the threshold at 0 K of dissociative ionisation, in eV", "methods_and_checks": ["A threshold is the least energy that an electron has to bring for the parts at rest, with no barrier or resonance calculated, and a negative one means that the step gives out energy. Single points in PySCF, in a triple-zeta basis with diffuse functions (quadruple zeta for CCSD(T)), on ωB97X-D3(BJ) structures, with a shared spin–orbit shift and, unless the value is vertical, zero-point energy. A member may never have been made. Each ion has the lowest form that any start reached. Other isomers weren't searched for, and may lie lower. The check that follows covers only the members that are marked as within it. On 16 measured thresholds of dissociative ionisation (of halomethanes, three hydrides and three carbonyls), ωB97M-V is off by a mean of 0.25 eV (2.1%), which passes the limit of 3% that was set beforehand, as do its trends."], "members": [{"member": "e⁻ + SiH3(NEt2) → SiH3⁺ + NEt2 + 2 e⁻ (X = H)", "ωB97M-V": 11.75, "PBE0-D3(BJ)": 11.77, "r²SCAN-D4": 11.72, "B2GP-PLYP-D3(BJ)": 11.76, "CCSD(T)": 11.88}, {"member": "e⁻ + SiMe3(NEt2) → SiMe3⁺ + NEt2 + 2 e⁻ (X = Me)", "ωB97M-V": 10.15, "PBE0-D3(BJ)": 10.03, "r²SCAN-D4": 9.95, "B2GP-PLYP-D3(BJ)": 10.19, "CCSD(T)": 10.36}, {"member": "e⁻ + SiF3(NEt2) → SiF3⁺ + NEt2 + 2 e⁻ (X = F)", "ωB97M-V": 13.57, "PBE0-D3(BJ)": 13.53, "r²SCAN-D4": 13.39, "B2GP-PLYP-D3(BJ)": 13.6, "CCSD(T)": 13.66}, {"member": "e⁻ + SiCl3(NEt2) → SiCl3⁺ + NEt2 + 2 e⁻ (X = Cl)", "ωB97M-V": 11.97, "PBE0-D3(BJ)": 11.89, "r²SCAN-D4": 11.74, "B2GP-PLYP-D3(BJ)": 12.01, "CCSD(T)": 12.09}, {"member": "e⁻ + Si(NEt2)(OMe)3 → Si(OMe)3⁺ + NEt2 + 2 e⁻ (X = OMe, methoxo)", "ωB97M-V": 10.38, "PBE0-D3(BJ)": 10.29, "r²SCAN-D4": 10.17, "B2GP-PLYP-D3(BJ)": 10.32}], "agreement": {"margin": 0.05, "all methods": {"on_each_member's_sign": {"agree": 5, "disagree": 0}, "on_each_pair's_order": {"agree": 9, "disagree": 0, "too_close_to_tell": 1}}, "PBE0-D3(BJ) against ωB97M-V": {"on_each_member's_sign": {"agree": 5, "disagree": 0}, "on_each_pair's_order": {"agree": 10, "disagree": 0}, "mean_difference": -0.062, "mean_absolute_difference_as_percent_of_the_mean_size": 0.6, "mean_absolute_difference_in_changes_between_members_as_percent_of_their_mean_size": 3.9}, "r²SCAN-D4 against ωB97M-V": {"on_each_member's_sign": {"agree": 5, "disagree": 0}, "on_each_pair's_order": {"agree": 9, "disagree": 0, "too_close_to_tell": 1}, "mean_difference": -0.17, "mean_absolute_difference_as_percent_of_the_mean_size": 1.5, "mean_absolute_difference_in_changes_between_members_as_percent_of_their_mean_size": 5.1}, "B2GP-PLYP-D3(BJ) against ωB97M-V": {"on_each_member's_sign": {"agree": 5, "disagree": 0}, "on_each_pair's_order": {"agree": 10, "disagree": 0}, "mean_difference": 0.012, "mean_absolute_difference_as_percent_of_the_mean_size": 0.3, "mean_absolute_difference_in_changes_between_members_as_percent_of_their_mean_size": 2.7}, "CCSD(T) against ωB97M-V": {"on_each_member's_sign": {"agree": 4, "disagree": 0}, "on_each_pair's_order": {"agree": 6, "disagree": 0}, "mean_difference": 0.137, "mean_absolute_difference_as_percent_of_the_mean_size": 1.2, "mean_absolute_difference_in_changes_between_members_as_percent_of_their_mean_size": 3.5}}}, {"quantity": "the threshold at 0 K of dissociative attachment, with the electron on what remains, in eV", "methods_and_checks": ["A threshold is the least energy that an electron has to bring for the parts at rest, with no barrier or resonance calculated, and a negative one means that the step gives out energy. Single points in PySCF, in a triple-zeta basis with diffuse functions (quadruple zeta for CCSD(T)), on ωB97X-D3(BJ) structures, with a shared spin–orbit shift and, unless the value is vertical, zero-point energy. A member may never have been made. Each ion has the lowest form that any start reached. Other isomers weren't searched for, and may lie lower. Thresholds of attachment aren't checked against measurements."], "members": [{"member": "e⁻ + SiH3(NEt2) → SiH3⁻ + NEt2 (X = H)", "ωB97M-V": 2.33, "PBE0-D3(BJ)": 2.23, "r²SCAN-D4": 2.11, "B2GP-PLYP-D3(BJ)": 2.5, "CCSD(T)": 2.41}, {"member": "e⁻ + SiMe3(NEt2) → SiMe3⁻ + NEt2 (X = Me)", "ωB97M-V": 3.18, "PBE0-D3(BJ)": 3.08, "r²SCAN-D4": 2.97, "B2GP-PLYP-D3(BJ)": 3.25, "CCSD(T)": 3.19}, {"member": "e⁻ + SiF3(NEt2) → SiF3⁻ + NEt2 (X = F)", "ωB97M-V": 2.02, "PBE0-D3(BJ)": 2.0, "r²SCAN-D4": 1.99, "B2GP-PLYP-D3(BJ)": 2.19, "CCSD(T)": 2.2}, {"member": "e⁻ + SiCl3(NEt2) → SiCl3⁻ + NEt2 (X = Cl)", "ωB97M-V": 1.19, "PBE0-D3(BJ)": 1.14, "r²SCAN-D4": 1.07, "B2GP-PLYP-D3(BJ)": 1.33, "CCSD(T)": 1.35}, {"member": "e⁻ + Si(NEt2)(OMe)3 → Si(OMe)3⁻ + NEt2 (X = OMe, methoxo)", "ωB97M-V": 2.9, "PBE0-D3(BJ)": 2.82, "r²SCAN-D4": 2.73, "B2GP-PLYP-D3(BJ)": 3.04}], "agreement": {"margin": 0.05, "all methods": {"on_each_member's_sign": {"agree": 5, "disagree": 0}, "on_each_pair's_order": {"agree": 10, "disagree": 0}}, "PBE0-D3(BJ) against ωB97M-V": {"on_each_member's_sign": {"agree": 5, "disagree": 0}, "on_each_pair's_order": {"agree": 10, "disagree": 0}, "mean_difference": -0.07, "mean_absolute_difference_as_percent_of_the_mean_size": 3.0, "mean_absolute_difference_in_changes_between_members_as_percent_of_their_mean_size": 4.3}, "r²SCAN-D4 against ωB97M-V": {"on_each_member's_sign": {"agree": 5, "disagree": 0}, "on_each_pair's_order": {"agree": 10, "disagree": 0}, "mean_difference": -0.15, "mean_absolute_difference_as_percent_of_the_mean_size": 6.5, "mean_absolute_difference_in_changes_between_members_as_percent_of_their_mean_size": 9.7}, "B2GP-PLYP-D3(BJ) against ωB97M-V": {"on_each_member's_sign": {"agree": 5, "disagree": 0}, "on_each_pair's_order": {"agree": 10, "disagree": 0}, "mean_difference": 0.138, "mean_absolute_difference_as_percent_of_the_mean_size": 5.9, "mean_absolute_difference_in_changes_between_members_as_percent_of_their_mean_size": 4.7}, "CCSD(T) against ωB97M-V": {"on_each_member's_sign": {"agree": 4, "disagree": 0}, "on_each_pair's_order": {"agree": 6, "disagree": 0}, "mean_difference": 0.108, "mean_absolute_difference_as_percent_of_the_mean_size": 4.9, "mean_absolute_difference_in_changes_between_members_as_percent_of_their_mean_size": 9.4}}}]}